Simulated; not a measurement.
{"formula": "Sr3AcRhO6", "space_group": "R-3c", "property": "spin–orbit splittings at the band edges", "method": {"name": "r²SCAN with spin–orbit coupling", "program": "dft", "known_error": "In our tests on 11 semiconductors with no atom heavier than tellurium, r²SCAN's split-off energies were typically 5% under the measured ones (in Carrier and Wei, arXiv:cond-mat/0403409), while its gaps are usually too narrow, and its spin splittings have had only one test against measurement (Sakano et al., arXiv:1205.3005)."}, "notes": ["The bands, and so the gap, were made self-consistent with spin–orbit coupling, with no atom moved.", "The crystal has an inversion, which with time reversal keeps every level twofold, so no band's spins are split.", "Coordinates of k are in the reciprocal axes of the conventional cell.", "The remaining notes are on the crystal's structure and ground state.", "In our tests on compounds of Rh, Ir, Pd, Pt or Au with oxygen or a halogen, the gap in r²SCAN was typically 30 to 50% narrower than HSE06's, which may itself be too wide."], "structure": {"cell": {"a": 9.835, "c": 11.986}, "sites": [["Sr", "18e", 0.3745, 0, 0.25], ["Rh", "6b", 0, 0, 0], ["Ac", "6a", 0, 0, 0.25], ["O", "36f", 0.0294, 0.1886, 0.3985]], "relaxed_in": "r²SCAN", "starting_structure": "a guess, made by putting other elements into another crystal's structure, and relaxing or resizing it with learned potentials"}, "values": {"r²SCAN_gap_without_the_coupling_eV": 2.21, "r²SCAN_gap_with_the_coupling_eV": 2.21, "valence_top_at": "zone-boundary point k = (0.5, 0.5, 0)", "conduction_bottom_at": "near k = (0.52, 0, 0.27)", "valence_spin_splitting_meV": 0, "valence_spin_splitting_coefficient_α_eV_Å": 0, "conduction_spin_splitting_meV": 0, "conduction_spin_splitting_coefficient_α_eV_Å": 0}, "ground_state": {"method": "r²SCAN", "program": "dft", "energy_above_hull_meV_per_atom": 36, "magnetic_order": "none"}, "notes_on_the_results": {"notes": ["Without the coupling, neither edge is a threefold level that lies clear of the other bands, so no split-off energy is given."]}, "run_times": {"this_property": ["r²SCAN+SOC single point with band energies (22 atoms, 32 k-points, with a search for the band edges over many further k-points): 11 min on 16 vCPUs (Intel Xeon)."]}}